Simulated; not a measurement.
{"formula": "C6H12Cl4N2O2Sn", "space_group": "P-1", "property": "Bader charges", "method": {"name": "r²SCAN+rVV10, with Bader's analysis of the density", "program": "our DFT code", "known_error": "In our tests on over 100 crystals, our DFT code's and VASP's mean charges of an element differed by 0.01 e in the median, and by about 0.3 e at most, in perchlorates, where our DFT code's match a calculation with all the electrons."}, "notes": ["Sites are numbered by element in the order of the structure's list, and are given only where an element's atoms differ by 0.05 e or more.", "A Bader charge is not an oxidation state: in a salt it's usually smaller, and in an alloy it also counts how the atoms share the space.", "Our own script averages the atoms' charges, and gives any maximum of the density on a bond between two like atoms of a non-metal or metalloid to those atoms.", "The values leave out spin–orbit coupling.", "The remaining notes are on the crystal's structure and ground state.", "In a crystal of molecules, the gap in r²SCAN+rVV10 was typically 35 to 45% narrower than by G₀W₀ in our tests."], "structure": {"cell": {"a": 7.247, "b": 9.042, "c": 10.298, "alpha": 91.74, "beta": 104.95, "gamma": 97.28}, "sites": [["N", "2i", 0.0429, 0.3521, 0.2512], ["N", "2i", 0.3237, 0.0259, 0.6103], ["H", "2i", 0.0125, 0.2397, 0.2522], ["H", "2i", 0.0596, 0.5901, 0.8024], ["H", "2i", 0.2101, 0.0115, 0.6515], ["H", "2i", 0.2482, 0.8801, 0.0369], ["H", "2i", 0.2772, 0.687, 0.0312], ["H", "2i", 0.3069, 0.2099, 0.3714], ["H", "2i", 0.315, 0.9757, 0.5188], ["H", "2i", 0.3331, 0.6968, 0.5849], ["H", "2i", 0.397, 0.3659, 0.4877], ["H", "2i", 0.3954, 0.5332, 0.6671], ["H", "2i", 0.4052, 0.104, 0.8629], ["H", "2i", 0.4315, 0.2779, 0.7965], ["Sn", "2i", 0.1104, 0.7475, 0.2262], ["C", "2i", 0.2195, 0.4191, 0.3042], ["C", "2i", 0.2969, 0.7878, 0.0963], ["C", "2i", 0.3665, 0.328, 0.3811], ["C", "2i", 0.4445, 0.6503, 0.6575], ["C", "2i", 0.5017, 0.8243, 0.1845], ["C", "2i", 0.4862, 0.1046, 0.6789], ["O", "2i", 0.2706, 0.5568, 0.2977], ["O", "2i", 0.3705, 0.8752, 0.3711], ["Cl", "2i", 0.0109, 0.2879, 0.5792], ["Cl", "2i", 0.0192, 0.0081, 0.8022], ["Cl", "2i", 0.1754, 0.3987, 0.9217], ["Cl", "2i", 0.4678, 0.745, 0.8186]], "relaxed_in": "r²SCAN+rVV10", "starting_structure": "a measured one from the Crystallography Open Database"}, "values": {"mean_charges_e": {"N": -1.33, "H": 0.21, "Sn": 2.1, "C": 0.46, "O": -1.27, "Cl": -0.56}, "charges_of_unlike_sites_e": {"H1": 0.48, "H2": 0.48, "H3": 0.48, "H4": 0.06, "H5": 0.07, "H6": 0.06, "H7": 0.5, "H8": 0.1, "H9": 0.07, "H10": 0.08, "H11": 0.08, "H12": 0.08, "C1": 1.53, "C2": -0.37, "C3": 0.02, "C4": 0.11, "C5": 0.0, "C6": 1.49, "Cl1": -0.62, "Cl2": -0.68, "Cl3": -0.63, "Cl4": -0.3}, "mean_basin_volumes_Å3": {"N": 16.7, "H": 5.2, "Sn": 12.9, "C": 8.0, "O": 15.2, "Cl": 32.9}}, "ground_state": {"method": "r²SCAN+rVV10", "program": "our DFT code", "energy_above_hull_meV_per_atom": 160, "magnetic_order": "none"}, "run_times": {"this_property": ["Our DFT code, r²SCAN+rVV10 single point with Bader charges (54 atoms, 72 k-points): 37 s on 16 vCPUs (AMD EPYC)."]}}